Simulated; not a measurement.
{"formula": "C17H19IN2O", "space_group": "P-1", "property": "spin–orbit splittings at the band edges", "method": {"name": "r²SCAN with spin–orbit coupling", "program": "dft", "known_error": "In our tests on 11 semiconductors with no atom heavier than tellurium, r²SCAN's split-off energies were typically 5% under the measured ones (in Carrier and Wei, arXiv:cond-mat/0403409), while its gaps are usually too narrow, and its spin splittings have had only one test against measurement (Sakano et al., arXiv:1205.3005)."}, "notes": ["The bands, and so the gap, were made self-consistent with spin–orbit coupling, with no atom moved.", "The crystal has an inversion, which with time reversal keeps every level twofold, so no band's spins are split.", "Coordinates of k are in the reciprocal axes of the conventional cell.", "The remaining notes are on the crystal's structure and ground state.", "In a crystal of molecules, the gap in r²SCAN+rVV10 was typically 35 to 45% narrower than by G₀W₀ in our tests."], "structure": {"cell": {"a": 9.411, "b": 9.546, "c": 10.085, "alpha": 70.12, "beta": 68.41, "gamma": 67.83}, "sites": [["C", "2i", 0.0406, 0.3214, 0.4271], ["C", "2i", 0.0454, 0.1232, 0.2718], ["C", "2i", 0.059, 0.0087, 0.209], ["C", "2i", 0.075, 0.7098, 0.1378], ["C", "2i", 0.0701, 0.1638, 0.8247], ["C", "2i", 0.0701, 0.0476, 0.7577], ["C", "2i", 0.0832, 0.6275, 0.0419], ["C", "2i", 0.0956, 0.8153, 0.6263], ["C", "2i", 0.1999, 0.6549, 0.2041], ["C", "2i", 0.2107, -0.0108, 0.6553], ["C", "2i", 0.2056, 0.4956, 0.0156], ["C", "2i", 0.222, 0.8797, 0.5886], ["C", "2i", 0.2285, 0.5526, 0.5872], ["C", "2i", 0.3211, 0.5199, 0.1827], ["C", "2i", 0.3248, 0.4334, 0.0912], ["C", "2i", 0.4489, 0.7729, 0.8375], ["C", "2i", 0.4451, 0.2163, 0.9737], ["H", "2i", 0.0178, 0.3779, 0.5135], ["H", "2i", -0.0097, 0.671, 0.9869], ["H", "2i", 0.0855, 0.3956, 0.3213], ["H", "2i", 0.1312, 0.2103, 0.4443], ["H", "2i", 0.1451, 0.1697, 0.239], ["H", "2i", 0.1685, 0.9687, 0.1276], ["H", "2i", 0.1984, 0.7147, 0.2791], ["H", "2i", 0.1809, 0.4744, 0.6895], ["H", "2i", 0.2081, 0.4371, 0.9394], ["H", "2i", 0.2633, 0.4971, 0.4969], ["H", "2i", 0.309, 0.037, 0.6248], ["H", "2i", 0.3344, 0.5671, 0.5944], ["H", "2i", 0.3368, 0.1837, -0.0018], ["H", "2i", 0.3789, 0.8885, 0.8552], ["H", "2i", 0.3676, 0.7027, 0.8694], ["H", "2i", 0.4129, 0.4787, 0.2387], ["H", "2i", 0.4541, 0.8882, 0.025], ["H", "2i", 0.4643, 0.2904, 0.8625], ["H", "2i", 0.4909, 0.2158, 0.2799], ["O", "2i", 0.1963, 0.1557, 0.8437], ["N", "2i", 0.1073, 0.7022, 0.562], ["N", "2i", 0.4352, 0.2945, 0.0786], ["I", "2i", 0.4275, 0.833, 0.4122]], "relaxed_in": "r²SCAN+rVV10", "starting_structure": "a measured one from the Crystallography Open Database"}, "values": {"r²SCAN_gap_without_the_coupling_eV": 2.3, "r²SCAN_gap_with_the_coupling_eV": 2.3, "valence_top_at": "zone-boundary point k = (0, 0.5, 0)", "conduction_bottom_at": "zone-boundary point k = (0, 0, 0.5)", "valence_spin_splitting_meV": 0, "valence_spin_splitting_coefficient_α_eV_Å": 0, "conduction_spin_splitting_meV": 0, "conduction_spin_splitting_coefficient_α_eV_Å": 0}, "ground_state": {"method": "r²SCAN+rVV10", "program": "dft", "energy_above_hull_meV_per_atom": 206, "magnetic_order": "none"}, "notes_on_the_results": {"notes": ["Without the coupling, neither edge is a threefold level that lies clear of the other bands, so no split-off energy is given."]}, "run_times": {"this_property": ["r²SCAN single point, 2 runs (80 atoms): 19 s (18 k-points) and 55 s (60 k-points) on 16 vCPUs (Intel Xeon).", "r²SCAN single point with band energies, 2 runs (80 atoms, 18 k-points): 11 s (bands at 30 k-points) and 18 s (bands at 69 k-points) on 16 vCPUs (AMD EPYC).", "r²SCAN+SOC single point with band energies (80 atoms, 18 k-points, with a search for the band edges over many further k-points): 65 s on 16 vCPUs (Intel Xeon).", "Together these used 45 vCPU-minutes."]}}